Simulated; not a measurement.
{"formula": "CaHf3TiSe8", "space_group": "R-3m", "property": "band gap", "method": {"name": "HSE06, without phonons or spin–orbit coupling", "program": "dft", "known_error": "In our tests HSE06 left no gap in two magnets that are measured to have one of about 1 eV or more."}, "notes": ["The calculation keeps the crystal's symmetry, so it could miss a gap that needs orbitals or charges to order, or atoms to pair.", "The remaining notes are on the crystal's structure and ground state.", "Without a U, r²SCAN+rVV10 can turn an insulating sulfide or selenide with moments into a metal, as r²SCAN did GaV₄S₈ in our tests, though most such metals had no gap in HSE06 either.", "r²SCAN+rVV10 can give a metal moments that are too large, or that the real one lacks, and can choose the wrong order."], "caution": "The crystal's structure or ground state is in some doubt; see the notes after the results.", "values": {"band_gap_eV": 0.0}, "structure": {"cell": {"a": 7.485, "c": 20.316}, "sites": [["Ca", "3a", 0, 0, 0], ["Hf", "9d", 0.5, 0, 0.5], ["Ti", "3b", 0, 0, 0.5], ["Se", "6c", 0, 0, 0.2439], ["Se", "18h", 0.1628, 0.8372, 0.5767]], "relaxed_in": "r²SCAN+rVV10", "starting_structure": "a calculated one, made by putting other elements into a structure from the Materials Project or the Crystallography Open Database and relaxing it with the learned potential PET-OMat"}, "ground_state": {"method": "r²SCAN+rVV10", "program": "dft", "energy_above_hull_meV_per_atom": 16, "band_gap_eV": 0.0, "band_gap_with_spin_orbit_eV": 0.0, "magnetic_order": "ferrimagnetic", "kind_of_order_is_decided_in_this_method": false}, "notes_on_the_results": {"notes": ["Neither spin has a gap at the Fermi level in HSE06.", "The remaining notes are on the crystal's structure and ground state.", "A non-collinear magnetic order, of which none was calculated, is likely to be lower.", "In its magnetic order, a distortion shifts atoms by up to 0.03 Å, which is averaged out in the structure that is given."]}, "run_times": {"this_property": ["HSE06 single point with band energies, 2 runs (26 atoms, 18 k-points, bands at 6 k-points, spin-polarised): 6.1 to 7.4 min each on 32 vCPUs (Intel Xeon).", "PBEsol+U single point, 3 runs (26 atoms, 4 k-points, spin-polarised): 16 to 26 s each on 4 vCPUs (Intel Xeon), summing to 67 s.", "PBEsol+U search for the lowest filling of the orbitals (26 atoms, 4 k-points, spin-polarised, light settings): 71 s on 16 vCPUs (AMD EPYC).", "PBEsol+U single point, 2 runs (26 atoms, 4 k-points, spin-polarised): 93 s to 2.7 min each on 4 vCPUs (Intel Xeon).", "PBEsol+U single point (26 atoms, 4 k-points, spin-polarised): 2.4 min on 16 vCPUs (AMD EPYC).", "PBEsol+U single point, with its SCF unconverged, 2 runs (26 atoms, 4 k-points, spin-polarised): 6.2 to 8.8 min each on 4 vCPUs (Intel Xeon).", "Together these used 9.5 vCPU-hours."]}}